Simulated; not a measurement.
{"formula": "Na5Al3F14", "space_group": "P4/mnc", "property": "relaxed structure and ground state", "method": {"name": "optB86b-vdW", "program": "VASP 6.6.1", "in_general": "The crystal is relaxed with density functional theory in VASP, a plane-wave PAW code, using optB86b-vdW, a nonlocal van der Waals functional, with spin. DFT starts from a learned potential's guess (PET-MAD or PET-OMat) where that lies near the starting structure, and from the starting structure too where the guess goes far. A few collinear magnetic orders are tried wherever a moment survives, and the relaxation keeps the starting symmetry unless such an order lowers it. All this is at 0 K, for perfectly ordered crystals, without zero-point energy, spin–orbit coupling or a Hubbard U. VASP gives the energies, forces and stresses, and our own optimiser moves the atoms and the cell, with the stress corrected for the finite cutoff."}, "values": {"volume_Å3_per_atom": 11.69, "density_g_per_cm3": 2.98, "formation_energy_eV_per_atom": -3.38, "band_gap_eV": 6.8, "least_direct_gap_eV": 6.83, "magnetic_order": "none"}, "structure": {"cell": {"a": 7.015, "c": 10.455}, "sites": [["Na", "2a", 0, 0, 0], ["Na", "8g", 0.2198, 0.7198, 0.25], ["Al", "2b", 0, 0, 0.5], ["Al", "4c", 0, 0.5, 0], ["F", "4e", 0, 0, 0.327], ["F", "8h", 0.2523, 0.5741, 0], ["F", "16i", 0.0411, 0.3196, 0.1208]], "relaxed_in": "optB86b-vdW", "starting_structure": "a measured one from the Crystallography Open Database", "before_relaxation": {"space_group": "P4/mnc", "cell": {"a": 7.014, "c": 10.402}, "sites": [["Na", "2a", 0, 0, 0], ["Na", "8g", 0.2232, 0.7232, 0.25], ["Al", "2b", 0, 0, 0.5], ["Al", "4c", 0, 0.5, 0], ["F", "4e", 0, 0, 0.3289], ["F", "8h", 0.2523, 0.5642, 0], ["F", "16i", 0.0364, 0.3206, 0.1198]]}}, "measured": ["Measured at an unlisted temperature: a = 7.014 Å and c = 10.402 Å (Jacoboni et al., Journal of Solid State Chemistry, 1981; COD 9012139). The relaxed volume is 0.5% larger. In the measured cell, the relaxed fractional coordinates put every atom within 0.07 Å of its measured place."], "notes_on_the_results": {"notes": ["Relaxed Na₅Al₃F₁₄: space group P4/mnc, 44 atoms in the primitive cell, 11.69 Å³ per atom, 2.98 g/cm³", "Neighbours: Na1 has 8 F at 2.59 Å [distorted NaF₈ cube]. Na2 has 8 F (4 at 2.26 to 2.29 and 4 at 2.62 to 2.82 Å) [2 more F at 3.36 Å]. Al1 and Al2 have 6 F at 1.81 to 1.84 Å [AlF₆ octahedron]. F1 has 1 Al at 1.81 Å and 4 Na at 2.62 Å. F2 has 2 Al at 1.81 and 1.84 Å (147° apart) and 2 Na at 2.82 Å. F3 has 1 Al at 1.81 Å and 3 Na (1 at 2.26, 1 at 2.29 and 1 at 2.59 Å). The shortest Na–Al distance is 3.40 Å, Al–Al 3.51 Å and Na–Na 3.53 Å.", "Formation energy: −3.380 eV per atom, from bcc Na (space group Im-3m), fcc Al (space group Fm-3m) and F₂ molecules.", "Magnetism: no moments survive from a start with parallel spins.", "Band gap (optB86b-vdW): 6.80 eV, indirect, from M to Γ. The least direct gap is 6.83 eV, at Γ."]}, "run_times": {"this_calculation": ["The learned potential PET-MAD, first guess at the structure, which DFT may not use (44 atoms): 10 s on 4 vCPUs (Intel Xeon).", "VASP, optB86b-vdW single point, 2 runs (44 atoms): 1.9 min (36 k-points) and 2.9 min (18 k-points, spin-polarised, light settings) on 32 vCPUs.", "The learned potential PET-OMat, finite-difference Hessian to precondition DFT's relaxation (44 atoms): 12 s on 4 vCPUs (Intel Xeon).", "VASP, optB86b-vdW relaxation (44 atoms, 18 k-points, 3 steps): 5.2 min on 32 vCPUs (AMD EPYC).", "VASP, optB86b-vdW single point with band energies (44 atoms, 36 k-points, bands at 50 k-points): 6.5 min on 32 vCPUs (Intel Xeon).", "Together these used 8.8 vCPU-hours."]}}